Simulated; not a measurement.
{"formula": "CoMnSe2", "space_group": "P-4m2", "property": "electronic permittivity and Born charges", "method": {"name": "HSE06 perturbation theory, with the ions held, on the structure from r²SCAN+rVV10, in its magnetic order", "program": "dft", "known_error": "In our tests of HSE06 on 15 magnetic insulators, beside four in which it gave no value or didn't finish, the electronic permittivity was typically 6% from the measured one, and no crystal's mean error was much over 10%, except in two compounds of Eu, whose values were 20 and 51% too high, but no tested crystal was made of layers or chains."}, "notes": ["HSE06, or a U, can also open a gap in a crystal that is really a metal, and an insulator's response then doesn't apply to it.", "The indices and the reflectance, at normal incidence, hold well below the gap and above the vibrations, and the polarisability is by Clausius and Mossotti's relation. A single permittivity is a mean over directions, and the single index and the reflectance follow from the mean electronic permittivity. The principal indices are listed lowest first, and the birefringence is their spread.", "Tensors have x along a and y in the plane of a and b, and a Born tensor is that of the atom at its site's listed position, with a row for each direction of the field.", "The structure's stability wasn't tested in HSE06.", "The remaining notes are on the crystal's structure and ground state.", "Without a U, r²SCAN+rVV10 can turn an insulating sulfide or selenide with moments into a metal, as r²SCAN did GaV₄S₈ in our tests, though most such metals had no gap in HSE06 either.", "r²SCAN+rVV10 can give a metal moments that are too large, or that the real one lacks, and can choose the wrong order.", "r²SCAN puts the magnetic metals Cr, Fe and Co too low in energy beside many of their compounds, so this crystal's energy above the hull may be too high."], "caution": "Some of these results are doubtful; see the notes after them.", "structure": {"cell": {"a": 4.071, "c": 5.292}, "sites": [["Co", "1a", 0, 0, 0], ["Mn", "1b", 0.5, 0.5, 0], ["Se", "2g", 0, 0.5, 0.2631]], "relaxed_in": "r²SCAN+rVV10", "starting_structure": "a calculated one from the Alexandria database"}, "values": {"electronic_permittivity": 6.76, "refractive_index": 2.6, "principal_refractive_indices": [2.197, 2.78, 2.78], "birefringence": 0.583, "reflectance_below_the_gap": 0.198, "electronic_polarisability_Å3_per_formula_unit": 13.8, "electronic_permittivity_tensor": [[7.73, 0, 0], [0, 7.73, 0], [0, 0, 4.83]], "born_charges_e": [{"site": "Co", "mean": 1.55, "tensor": [[2.06, 0, 0], [0, 2.06, 0], [0, 0, 0.54]]}, {"site": "Mn", "mean": 1.45, "tensor": [[1.77, 0, 0], [0, 1.77, 0], [0, 0, 0.83]]}, {"site": "Se", "mean": -1.5, "tensor": [[-1.62, 0, 0], [0, -2.21, 0], [0, 0, -0.69]]}]}, "ground_state": {"method": "r²SCAN+rVV10", "program": "dft", "energy_above_hull_meV_per_atom": 111, "magnetic_order": "ferrimagnetic"}, "notes_on_the_results": {"notes": ["The crystal has no gap in r²SCAN+rVV10, and a separate run found one of 1.20 eV in HSE06.", "Where the gap without exact exchange is narrow or closed, as it is here, HSE06's electronic permittivity can be far off.", "The remaining notes are on the crystal's structure and ground state.", "The crystal's relaxation moved far from the starting structure.", "Another structure of this formula, one from the Materials Project in space group P-3m1, lies 41 meV per atom below the crystal."]}, "run_times": {"this_property": ["HSE06 single point (4 atoms, 96 k-points, spin-polarised): 15 s on 16 vCPUs (Intel Xeon).", "HSE06 DFPT permittivity and Born charges with their ground state (4 atoms, 96 k-points, further k-points of its own for the field's response, spin-polarised): 4.1 min on 16 vCPUs (Intel Xeon).", "Together these used 70 vCPU-minutes."]}}